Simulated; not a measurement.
{"formula": "YZn2In", "space_group": "Pmma", "property": "plasma frequency and Fermi velocity", "method": {"name": "r²SCAN", "program": "The DFT code and BoltzTraP2 26.3.1", "known_error": "In our tests on 28 metals, its plasma frequencies missed the measured ones by 13% in the median and were mostly too high, most of all in the magnets Fe and FeSn, at 1.7 and 2.6 times the measured."}, "notes": ["BoltzTraP2 interpolated the bands from 555 irreducible k-points. The sums over the Fermi surface are at 300 K, without spin–orbit coupling. The plasma frequency is Drude's, unscreened. All electrons are taken to have one mean free path λ, which isn't calculated. Correlations that make electrons heavier are left out."], "values": {"plasma_frequency_eV": 3.58, "rms_fermi_velocity_1e5_m_per_s": 5.33, "resistivity_times_mean_free_path_1e-16_ohm_m2": 22.4, "lowest_plasma_frequency_eV": 3.31, "highest_plasma_frequency_eV": 3.78, "resistivity_times_mean_free_path_along_best_axis_1e-16_ohm_m2": 20.0, "resistivity_times_mean_free_path_along_worst_axis_1e-16_ohm_m2": 25.4}, "structure": {"cell": {"a": 5.184, "b": 4.2, "c": 7.419}, "sites": [["Y", "2e", 0.25, 0, 0.3011], ["Zn", "2b", 0, 0.5, 0], ["Zn", "2e", 0.25, 0, 0.9007], ["In", "2f", 0.25, 0.5, 0.6434]], "relaxed_in": "r²SCAN", "starting_structure": "a calculated one from the Alexandria database"}, "ground_state": {"method": "r²SCAN", "program": "dft", "energy_above_hull_meV_per_atom": 85, "magnetic_order": "none"}, "notes_on_the_results": {"notes": ["The plasma frequency is 3.78 eV along a, 3.63 along b and 3.31 along c, with a root mean square of 3.58. On their own k-mesh, these sums have 0.35 states per eV and atom at the Fermi level.", "The resistivity times λ is 20.0 × 10⁻¹⁶ Ω m² along a, 22.5 along b and 25.4 along c, with a harmonic mean of 22.4."]}, "run_times": {"this_property": ["r²SCAN single point with band energies (8 atoms, 280 k-points, bands at 90 k-points): 12 s on 4 vCPUs (AMD EPYC).", "r²SCAN single point with band energies, 4 runs (8 atoms, 280 k-points): from 8 s (bands at 210 k-points) to 10 s (bands at 320 k-points) on 16 vCPUs (AMD EPYC), summing to 35 s.", "BoltzTraP2, band interpolation and Boltzmann transport, 3 runs (8 atoms, 5 bands): from 4 s (210 irreducible k-points) to 6 s (555 irreducible k-points) on 4 vCPUs (AMD EPYC), summing to 15 s.", "Together these used 11 vCPU-minutes."]}}